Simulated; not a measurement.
{"formula": "MgRhCuIn", "space_group": "F-43m", "property": "orbital make-up of the electronic states", "method": {"name": "r²SCAN, with Löwdin's projections of the states", "program": "our DFT code", "known_error": "In our tests on 61 crystals, our DFT code and VASP agreed within 0.05 eV on a centre and 1 point on a share nine times in ten, but another choice of orbitals often changes a share by 10 to 60% of itself, and typically moves a centre by 0.1 eV, or by 0.3 for an early metal's d and 0.7 for a metal's p."}, "notes": ["Our DFT code projects the states on free atoms' orbitals, made orthogonal by Löwdin's method, and our own script averages over energy, so counts and shares are approximate.", "A shell's centre is the mean energy of the middle 80% of its filled states, over all its element's atoms, and its marks are the means around their 10% and 90% points. Its count includes its share of the bonds, so a formally empty shell has one too.", "Energies are from the Fermi level, and states are counted down to −12 eV, or −17 for In 5s and In 5p. A shell may have gaps between its marks, so its centre is a mean and needn't be a level. Weight in a distant band can pull a mark far out, and the centre too.", "Densities of states are of both spins, and are converged to about 5%, except beside narrow peaks and in dips. Those at the Fermi level are averaged over about 0.1 eV, so beside a steep edge they take in its tail.", "The rest of the states lies in shells that aren't named, such as most elements' outer s, or in no orbital, as between the atoms. Most metals' empty p shells aren't projected on, so their neighbours' counts and shares take in part of that weight.", "These states are calculated without spin–orbit coupling, which would split In 5p."], "values": {"filled_shells": {"Rh 4d": {"electrons_per_atom": 8.7, "centre_eV": -2.24, "lower_mark_eV": -4.0, "upper_mark_eV": -1.0}, "Cu 3d": {"electrons_per_atom": 9.8, "centre_eV": -3.3, "lower_mark_eV": -4.0, "upper_mark_eV": -2.4}, "In 5s": {"electrons_per_atom": 1.3, "centre_eV": -6.63, "lower_mark_eV": -8.4, "upper_mark_eV": -2.8}, "In 5p": {"electrons_per_atom": 2.7, "centre_eV": -3.43, "lower_mark_eV": -6.0, "upper_mark_eV": -0.6}}, "states_at_the_fermi_level_per_eV_per_atom": 0.41, "mean_states_per_eV_per_atom_in_ranges_from_the_fermi_level": {"−1.5 to 0 eV": 0.45, "−0.3 to 0 eV": 0.45, "0 to 0.3 eV": 0.39, "0 to 1.5 eV": 0.31}, "shares_at_the_fermi_level_percent": {"Rh 4d": 41, "In 5p": 30, "Cu 3d": 6, "In 5s": 4, "the rest": 18}, "states_at_the_fermi_level_per_eV_per_atom_of_its_element": {"Rh 4d": 0.68, "Cu 3d": 0.098, "In 5s": 0.071, "In 5p": 0.5}}, "structure": {"cell": {"a": 6.304}, "sites": [["Mg", "4a", 0, 0, 0], ["Rh", "4c", 0.25, 0.25, 0.25], ["Cu", "4d", 0.75, 0.75, 0.75], ["In", "4b", 0.5, 0.5, 0.5]], "relaxed_in": "r²SCAN", "starting_structure": "a calculated one from the Open Quantum Materials Database"}, "ground_state": {"method": "r²SCAN", "program": "our DFT code", "energy_above_hull_meV_per_atom": 61, "magnetic_order": "none"}, "notes_on_the_results": {"notes": ["Within 1.5 eV of the Fermi level the density of states, per eV and atom and averaged over about 0.1 eV, is highest (1.15) at the lower end of that range. Within 1.5 eV of the Fermi level it is lowest (0.23) at the upper end of that range."]}, "run_times": {"this_property": ["Our DFT code, r²SCAN single point with density of states (4 atoms, 10×10×10 k-mesh, 18×18×18 k-mesh for the density of states): 22 s on 4 vCPUs (AMD EPYC)."]}}